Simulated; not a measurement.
{"formula": "Ag3TcCl7", "space_group": "Cm", "property": "magnetic ground state among collinear orders", "method": {"name": "r²SCAN+rVV10", "program": "dft", "known_error": "On insulators without a U in our tests, it told rightly whether a magnet has a net moment or is an antiferromagnet in 124 of 135, missed measured ordered moments by 0.4 μB on average, and gave an order to 9 of 22 that really have none. Its competing phases and elements may have used any of our builds. Put on one zero, their energies agreed within 0.13 meV per atom in nine of ten, but about one magnetic run in fifty ended in another state."}, "notes": ["The moments are spins alone, and a site's is that within a sphere whose radius is about 0.4 of its atom's shortest bond. That holds only a third to three quarters of a 4d or 5d ion's spin.", "A label such as Cl2 counts that element's sites, in the structure's order.", "Without a U, the gap in r²SCAN+rVV10 of a compound with moments on an open d shell can be several times too narrow."], "caution": "Some of these results are doubtful; see the notes after them.", "structure": {"cell": {"a": 8.409, "b": 9.894, "c": 6.294, "beta": 104.31}, "sites": [["Ag", "2a", 0, 0, 0], ["Ag", "4b", -0.0546, 0.253, 0.5296], ["Tc", "2a", 0.4824, 0, 0.0623], ["Cl", "2a", 0.2797, 0, 0.2755], ["Cl", "2a", 0.6768, 0, 0.8534], ["Cl", "2a", 0.9892, 0, 0.5876], ["Cl", "4b", 0.1307, 0.3279, 0.2897], ["Cl", "4b", 0.3315, 0.1739, 0.8493]], "relaxed_in": "r²SCAN+rVV10", "starting_structure": "a calculated one from the Alexandria database"}, "values": {"magnetic_order": "antiferromagnetic", "kind_of_order_is_decided_in_this_method": true, "net_moment_μB_per_formula_unit": 0.0, "site_moments_μB": {"Tc": [1.98, -1.98], "Cl2": [0.05, -0.05], "Cl4": [0.04, -0.04], "Cl5": [0.05, -0.05]}, "list_of_orders": [{"order": "the ground state's order (spins opposed in all of the Tc–Tc pairs at 6.29 Å and all at 6.49 Å)", "energy_meV_per_magnetic_atom": -13.2}, {"order": "spins opposed in all of the Tc–Tc pairs at 6.29 Å and half at 6.49 Å", "energy_meV_per_magnetic_atom": -8.7}, {"order": "spins opposed in none of the Tc–Tc pairs at 6.29 Å and all at 6.49 Å", "energy_meV_per_magnetic_atom": -7.9}, {"order": "spins opposed in all of the Tc–Tc pairs at 6.29 Å and none at 6.49 Å", "energy_meV_per_magnetic_atom": -5.6}, {"order": "parallel spins", "energy_meV_per_magnetic_atom": 0}]}, "ground_state": {"method": "r²SCAN+rVV10", "program": "dft", "energy_above_hull_meV_per_atom": 59}, "notes_on_the_results": {"notes": ["By their coarse meshes of k-points, the list's energies can be several meV off.", "The crystal's relaxation moved far from the starting structure.", "Spins are opposed in all of the Tc–Tc pairs at 6.29 Å and in all at 6.49 Å. With its spins parallel, the net moment is 3.00 μB per formula unit, which counts the spin outside the spheres too.", "This is the lowest state found from seven collinear starts. The list's distances and energies, per Tc, are from rougher runs with fewer k-points, on the structure relaxed from parallel spins. With the full k-points, and relaxed only where that promised a gain, this state lies 13.2 meV per Tc below parallel spins. Relaxing this order promised next to no gain, so its structure is the one to which the parallel start relaxed. The list leaves out further states, from −4.4 up."]}}